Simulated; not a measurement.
{"formula": "BN", "space_group": "F-43m", "property": "the optical frequencies, with the atoms that move in each", "method": {"name": "lattice dynamics at Γ, starting from the crystal as relaxed in BLYP", "program": "our DFT code", "run_in": "BLYP", "as_run": ["Our DFT code calculated the vibrations at Γ by perturbation theory in BLYP, for the relaxed crystal."], "in_general": "The harmonic frequencies at the zone centre of the primitive cell are calculated in the ground state's own method and magnetic order, for a metal or an insulator. They leave out the longitudinal shift, anharmonicity and the rest of the zone, so they can't show that a crystal is stable. Against 15 or more crystals' measurements, r²SCAN's and HSE06's highest frequency was typically 2 or 3% off, more if soft. Our DFT code gives the force constants, or VASP the forces on displaced atoms, from which our own scripts take them. The scripts impose the crystal's symmetry and the acoustic sum rule, and find the modes."}, "notes": ["Our DFT code calculated the vibrations at Γ by perturbation theory in BLYP, for the relaxed crystal."], "values": {"lowest_optical_vibration_at_Γ_in_cm⁻¹": 1000, "highest_vibration_at_Γ_without_the_longitudinal_shift_in_cm⁻¹": 1000}, "structure": {"cell": {"a": 3.647}, "sites": [["B", "4a", 0, 0, 0], ["N", "4c", 0.25, 0.25, 0.25]], "relaxed_in": "BLYP", "starting_structure": "a measured one from the Crystallography Open Database"}, "notes_on_the_results": {"notes": ["Optical vibrations at Γ in cm⁻¹: 1000 (×3). Its kinetic energy is 56% B and 44% N. In a polar crystal these are the transverse frequencies.", "Each element's frequency in cm⁻¹, if one of its atoms moved in every primitive cell, all in step, with the other atoms held, as a root mean square over sites and directions: B 752 and N 660. That leaves out the forces between an atom and its own copies, the nearest 2.6 Å away, so an atom that moved alone could be far faster. The root mean square of all the frequencies at Γ, with the three acoustic ones as zero, is 707 cm⁻¹."]}, "run_times": {"this_calculation": ["Our DFT code, BLYP DFPT Γ-point phonons with their ground state (2 atoms, 9×9×9 k-mesh): 6 s on 4 vCPUs (Intel Xeon)."]}}